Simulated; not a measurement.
{"formula": "BaLaMgSbO6", "space_group": "F-43m", "property": "effective masses", "method": {"name": "r²SCAN without spin–orbit coupling or phonons, as the bare bands' conductivity masses, averaged over each edge's carriers at 300 K", "program": "The DFT code and BoltzTraP2 26.3.1"}, "notes": ["The distance to the next band is the least at one k-point, among the states within 0.1 eV of the edge.", "Values are capped at 50 mₑ. A heavier mass is only rough, and the interpolation's noise can make it far too light.", "The remaining notes are on the crystal's structure and ground state.", "The gap in r²SCAN is typically 20 to 30% too narrow, by our tests."], "caution": "Some of these results are doubtful; see the notes after them.", "structure": {"cell": {"a": 8.038}, "sites": [["Ba", "4a", 0, 0, 0], ["La", "4b", 0.5, 0.5, 0.5], ["Mg", "4c", 0.25, 0.25, 0.25], ["Sb", "4d", 0.75, 0.75, 0.75], ["O", "24g", 0.5048, 0.25, 0.25]], "relaxed_in": "r²SCAN", "starting_structure": "a calculated one from the Alexandria database"}, "values": {"electron_mass_mₑ": "over 50", "electron_density_of_states_mass_mₑ": "over 50", "conduction_bottom_at": "L", "distance_to_the_next_conduction_band_eV": 0.0, "hole_mass_mₑ": 1.9, "hole_density_of_states_mass_mₑ": 6.6, "effective_density_of_valence_states_at_300_K_per_cm3": 4.3e+20, "valence_top_at": "Γ", "distance_to_the_next_valence_band_eV": 0.0}, "ground_state": {"method": "r²SCAN", "program": "dft", "energy_above_hull_meV_per_atom": 50, "magnetic_order": "none"}, "notes_on_the_results": {"notes": ["Electrons, whose edge lies at L: 110 mₑ in all directions. Their density-of-states mass, with all bands and valleys, is 94 mₑ. At the edge's own wavevector, the next band lies 0.01 eV higher. Among the states within 0.1 eV of the edge, that vertical distance falls to zero.", "Three bands meet at the valence top.", "HSE06 puts the conduction bottom at Γ, so the electrons' masses may differ from these.", "The remaining notes are on the crystal's structure and ground state.", "The crystal lies 50 meV per atom above another structure of this formula, one from our own calculations in space group P2_1/m."], "on_the_method": {"known_error": "We have no test on bands as narrow as its electrons', whose masses depend strongly on the functional, and whose real carriers often hop as small polarons, while in our tests the holes' masses of nine semiconductors were 13% off HSE06's."}}, "run_times": {"this_property": ["r²SCAN single point with band energies, 2 runs (10 atoms, 4×4×4 k-mesh): 10 s (bands at 22 k-points) and 29 s (bands at 137 k-points) on 4 vCPUs (AMD EPYC).", "r²SCAN single point with band energies, 3 runs (10 atoms, 4×4×4 k-mesh): from 18 s (bands at 224 k-points) to 23 s (bands at 320 k-points) on 16 vCPUs (AMD EPYC), summing to 59 s.", "BoltzTraP2, band interpolation and Boltzmann transport (10 atoms, 15 bands, 343 irreducible k-points): 8 s on 4 vCPUs (AMD EPYC).", "Together these used 19 vCPU-minutes."]}}